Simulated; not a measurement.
{"formula": "VNi4P16", "space_group": "C2/c", "property": "band gap", "method": {"name": "HSE06, without phonons or spin–orbit coupling", "program": "dft", "known_error": "In our tests HSE06 closed several narrow gaps, of up to 0.3 eV, and an optical one of 0.75 eV. A zero can also be false where the real crystal has a lower symmetry."}, "structure": {"cell": {"a": 19.513, "b": 5.65, "c": 11.069, "beta": 100.97}, "sites": [["V", "4e", 0, 0.1068, 0.25], ["Ni", "8f", 0.1063, 0.4051, 0.5744], ["Ni", "8f", 0.2496, 0.0566, 0.1289], ["P", "8f", 0.0038, 0.2337, 0.6078], ["P", "8f", 0.0603, 0.4458, 0.3668], ["P", "8f", 0.061, 0.2179, 0.0824], ["P", "8f", 0.1189, 0, 0.8373], ["P", "8f", 0.1405, 0.3705, 0.7812], ["P", "8f", 0.1412, 0.0371, 0.542], ["P", "8f", 0.2126, 0.4361, 0.0538], ["P", "8f", 0.2208, 0.1642, 0.3123]], "relaxed_in": "r²SCAN", "starting_structure": "a calculated one from the Materials Project"}, "values": {"band_gap_eV": 0.0}, "ground_state": {"method": "r²SCAN", "program": "dft", "energy_above_hull_meV_per_atom": 12, "band_gap_eV": 0.0, "magnetic_order": "none"}, "run_times": {"this_property": ["HSE06 single point with band energies (42 atoms, 30 k-points, bands at 11 k-points): 14 min on 32 vCPUs (AMD EPYC)."]}}